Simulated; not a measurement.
{"formula": "Hg3AsS4Cl", "space_group": "P6_3mc", "property": "spin–orbit splittings at the band edges", "method": {"name": "r²SCAN with spin–orbit coupling", "program": "dft", "known_error": "In our tests on 11 semiconductors with no atom heavier than tellurium, r²SCAN's split-off energies were typically 5% under the measured ones (in Carrier and Wei, arXiv:cond-mat/0403409), while its gaps are usually too narrow, and its spin splittings have had only one test against measurement (Sakano et al., arXiv:1205.3005)."}, "notes": ["The bands, and so the gap, were made self-consistent with spin–orbit coupling, with no atom moved.", "Coordinates of k are in the reciprocal axes of the conventional cell.", "The remaining notes are on the crystal's structure and ground state.", "The gap in r²SCAN is typically 20 to 30% too narrow, by our tests."], "caution": "The crystal's structure or ground state is in some doubt; see the notes after the results.", "structure": {"cell": {"a": 7.511, "c": 9.263}, "sites": [["Hg", "6c", 0.4967, 0.5033, 0], ["As", "2a", 0, 0, 0.0166], ["S", "2b", "1/3", "2/3", 0.1349], ["S", "6c", 0.1487, 0.8513, 0.3853], ["Cl", "2b", "1/3", "2/3", 0.7115]], "relaxed_in": "r²SCAN", "starting_structure": "a measured one from the Crystallography Open Database"}, "values": {"r²SCAN_gap_without_the_coupling_eV": 1.75, "r²SCAN_gap_with_the_coupling_eV": 1.76, "valence_top_at": "near k = (0.33, 0.25, 0)", "conduction_bottom_at": "near k = (0.01, 0, 0.23)", "valence_spin_splitting_meV": 7, "conduction_spin_splitting_meV": 3}, "measured": ["Measured: band gap 2.41 eV (optical absorption).", "Measured: optical gap 2.41 eV (taken as an indirect gap, at room temperature, from a Tauc plot of absorption, on a single crystal)."], "ground_state": {"method": "r²SCAN", "program": "dft", "energy_above_hull_meV_per_atom": 11, "magnetic_order": "none"}, "notes_on_the_results": {"notes": ["Without the coupling, neither edge is a threefold level that lies clear of the other bands, so no split-off energy is given.", "Spins at the valence edge: the band's two branches lie 6.9 meV apart. The edge is a valley away from the k-points at which time reversal makes them meet, so it has no linear coefficient. Of such points the band comes nearest to the edge at M, 28 meV lower, near which its branches part by 2αk, with α of 0.07 eV Å along [2 1 0] and next to nothing across it.", "Spins at the conduction edge: the band's two branches lie 2.8 meV apart. The edge lies 0.156 Å⁻¹ from Γ, where time reversal makes them meet, and 26 meV lower than the band there. That is more than the splitting, so the edge has been moved by something else, and no linear coefficient describes it. Close to Γ the band's branches part by 2αk, with α of 0.19 eV Å across [0 0 1] and next to nothing along it, which doesn't count as the edge's.", "The remaining notes are on the crystal's structure and ground state.", "Its volume ends 5% larger than in the measured structure from which it began, which is beyond the usual error."]}, "run_times": {"this_property": ["r²SCAN+SOC single point with band energies (18 atoms, 3×3×3 k-mesh, with a search for the band edges over many further k-points): 2.5 min on 16 vCPUs (AMD EPYC)."]}}